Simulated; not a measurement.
{"formula": "TiSe2", "space_group": "P-3m1", "property": "the elastic constants, and the bulk, shear and Young's moduli", "method": {"name": "small strains, starting from the crystal as relaxed in PBE", "program": "our DFT code", "run_in": "PBE", "as_run": ["Our DFT code strained the relaxed crystal, in PBE."], "by_quantity": ["bulk modulus: PBE, Hill's mean"], "in_general": "The cell is strained slightly along each independent direction, its atoms are relaxed, and the elastic constants are read from the stresses, in the ground state's own method and magnetic order. The moduli are Hill's means for a dense polycrystal at 0 K. They say how a perfect crystal gives at first, and nothing of when it yields or breaks. Our DFT code, VASP or ABINIT gives the forces and stresses, and our own scripts fit the constants to them. Outside our DFT code they also relax the atoms, and they correct VASP's stress for its cutoff."}, "notes": ["Our DFT code strained the relaxed crystal, in PBE."], "caution": "Some of these results are doubtful; see the notes after them.", "values": {"bulk_modulus_in_GPa": 15, "shear_modulus_in_GPa": 11, "Young's_modulus_in_GPa": 27}, "structure": {"cell": {"a": 3.541, "c": 6.729}, "sites": [["Ti", "1a", 0, 0, 0], ["Se", "2d", "1/3", "2/3", 0.2301]], "relaxed_in": "PBE", "starting_structure": "a measured one from the Crystallography Open Database"}, "notes_on_the_results": {"notes": ["Elastic constants in GPa (atoms relaxed under strains of about 2%, x along a and y in the plane of a and b): C₁₁ = 91.7, C₁₂ = 19.3, C₁₃ = 1.5, C₃₃ = 4.6, C₄₄ = 2.1, C₁₄ = −0.4.", "A polycrystal, by Hill's mean: bulk modulus 15.1 GPa, shear modulus 11.5 GPa, Young's modulus 27.4 GPa, Poisson's ratio 0.20. The crystal is so anisotropic that the mean is only a rough guide, since Reuss's and Voigt's bounds put the bulk modulus between 4.4 and 25.8 GPa and the shear modulus between 3.8 and 19.1 GPa."]}, "run_times": {"this_calculation": ["Our DFT code, PBE relaxation in a fixed cell for the elastic constants, 4 runs (3 atoms, 4,851 k-points): from 22 s (4 steps) to 46 s (5 steps) on 16 vCPUs, summing to 2.1 min."]}}